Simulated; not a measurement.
{"formula": "Ni2CrSe4", "space_group": "Imma", "property": "magnetic moments under pressure", "method": {"name": "r²SCAN, from cells of slightly less and more volume with the shape and atoms relaxed, at 0 K", "program": "dft", "known_error": "In our tests of r²SCAN on three strongly magnetic metals, the net moment's fall with pressure was within 12% of the measured one in two of them, but three times too small in YFe₂, and in 29 crystals whose d ln m/d ln V was 1 or more, another meta-GGA found no magnetic order in half, and typically differed by a factor of two in the rest."}, "notes": ["The remaining notes are on the crystal's structure and ground state.", "Without a U, r²SCAN can turn an insulating sulfide or selenide with moments into a metal, as r²SCAN did GaV₄S₈ in our tests, though most such metals had no gap in HSE06 either.", "r²SCAN can give a metal moments that are too large, or that the real one lacks, and can choose the wrong order."], "values": {"log_moment_slope_with_log_volume": 2.18, "hydrostatic_bulk_modulus_GPa": 73.4}, "structure": {"cell": {"a": 7.116, "b": 7.243, "c": 10.166}, "sites": [["Ni", "4a", 0, 0, 0], ["Ni", "4e", 0, 0.25, 0.6256], ["Cr", "4c", 0.25, 0.25, 0.25], ["Se", "8h", 0, 0.0098, 0.2405], ["Se", "8i", 0.2347, 0.25, 0.0041]], "relaxed_in": "r²SCAN", "starting_structure": "a calculated one from the Alexandria database"}, "ground_state": {"method": "r²SCAN", "program": "dft", "energy_above_hull_meV_per_atom": 23, "magnetic_order": "ferrimagnetic"}, "notes_on_the_results": {"notes": ["With 2% less and more volume (steps of 0.02 in ln V), and the shape and atoms relaxed, in the same magnetic order, the pressure changes by +1.56 and −1.38 GPa, which is a bulk modulus of 73.4 GPa. Each 1% of volume changes a by 0.34%, b by 0.32% and c by 0.34%.", "The integral of the spin density's size, which is 0.76 μB per atom, changes by −4.34% when squeezed and by +4.37% when stretched, so d ln m/d ln V is 2.18. The net moment changes by +0.038 and −0.057 μB per formula unit."]}, "run_times": {"this_property": ["r²SCAN relaxation in a fixed cell, 6 runs (14 atoms, 7×7×7 k-mesh, spin-polarised): from 51 s to 2.3 min (both of those: 2 steps) on 16 vCPUs (Intel Xeon), summing to 10 min."]}}